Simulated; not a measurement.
{"formula": "Cd2B2O5", "space_group": "P-1", "property": "point defect", "of": {"defect": "Ge on B's site", "site": ["B", "2i", 0.3284, 0.3274, 0.656]}, "method": {"name": "r²SCAN supercell at one k-point, searched from several starting structures in PBEsol, relaxed in VASP, given its energies by single points in our DFT code, corrected for its size, and set against HSE06's band edges", "program": "VASP 6.6.1 for the supercells' structures, with our DFT code for their energies, our DFT code for the band edges and the permittivity, and pydefect 0.10.1 for the correction", "known_error": "Twenty donors' levels were 0.15 eV from measured ones on average, but the seven deeper than 0.1 eV were 0.4 off and the worst 1.4; formation energies were 0.5 eV off for Schottky and Frenkel pairs, nearly all in halides, and a like calculation of neutral oxygen vacancies was 0.8 eV off. All those tests but the oxygen vacancies' had VASP's energies for the supercells, and not our DFT code's. The cells weren't relaxed again in our DFT code, which would usually change the energies only slightly. A capture's relaxation and emission peak are more sensitive to that."}, "notes": ["Charges from +1 to −1 were calculated, in a supercell of 90 atoms whose images lie 9.5 Å apart. There, at one mean-value k-point, away from Γ, VASP relaxed eleven defect structures with PBEsol, and then, with r²SCAN, the best at each charge that the defect held. A relaxation stops, often at its first step in the second functional, once it is predicted to gain under 4 meV more in the first or 8 meV in the second, and that gain is counted. One that runs out of steps may have up to 50 meV left. The size correction (after Kumagai and Oba) uses a static permittivity of 7.3 to 11.0 by axis. Of two sites it is on the one that is lowest at a charge of +1, by 0.13 eV in PBEsol. Its other charges were started only there, and on another site its levels may differ.", "The remaining notes are on the crystal's structure and ground state.", "The gap in r²SCAN is typically 20 to 30% too narrow, by our tests."], "caution": "Some of these results are doubtful; see the notes after them.", "structure": {"cell": {"a": 3.45, "b": 6.372, "c": 9.965, "alpha": 105.72, "beta": 90.78, "gamma": 91.82}, "sites": [["Cd", "2i", 0.2257, 0.3473, 0.0924], ["Cd", "2i", 0.2495, 0.7764, 0.6255], ["B", "2i", 0.3227, 0.8745, 0.1813], ["B", "2i", 0.3284, 0.3274, 0.656], ["O", "2i", 0.2007, 0.0802, 0.1981], ["O", "2i", 0.2569, 0.2922, 0.5177], ["O", "2i", 0.2713, 0.705, 0.0645], ["O", "2i", 0.2737, 0.524, 0.7495], ["O", "2i", 0.4767, 0.1527, 0.6999]], "relaxed_in": "r²SCAN", "starting_structure": "a measured one from the Crystallography Open Database"}, "values": {"host_band_gap_eV": 4.36, "stable_charges": [1, -1], "transition_levels": [{"charges": "+1/-1", "above_valence_band_eV": 3.17, "below_conduction_band_eV": 1.19}], "formation_energy_with_fermi_level_at_valence_band_top_eV": {"+1": -1.41, "0": 2.0, "-1": 4.93}, "formation_energy_with_fermi_level_in_mid_gap_eV": 0.77, "growth_for_these_energies": {"favours_the_defect": "most", "chemical_potentials_from_elements_at_0_K_eV": {"Ge": -0.24, "B": -2.54}, "in_equilibrium_with": ["elemental Cd", "solid CdB₄O₇ from the Materials Project", "solid Cd₂GeO₄ from the Materials Project"]}, "capture_of_a_carrier": {"charge_before": -1, "captures": "hole", "zero_phonon_line_eV": 2.94, "relaxation_energy_eV": null, "mean_phonon_energy_meV": null, "huang_rhys_factor": null, "classical_barrier_to_nonradiative_capture_eV": null, "emission_peak_if_radiative_eV": null, "emission_width_at_300_K_eV": null}}, "ground_state": {"method": "r²SCAN", "program": "our DFT code", "energy_above_hull_meV_per_atom": 0, "magnetic_order": "none"}, "notes_on_the_results": {"notes": ["Aligned by the mean electrostatic potential, HSE06's valence-band top lies 0.82 eV below r²SCAN's, and its conduction-band bottom 0.38 eV above r²SCAN's, whose gap is 3.16 eV with the supercell's settings. Unless it is said below, a deep level stays put while those edges move, so its depth changes by that edge's shift.", "The formation energies and levels are from single points in our DFT code with r²SCAN, at the same k-point, on the structures that VASP relaxed: the perfect cell's and the defect's at charges of +1, 0 and −1. The elements' energies are our DFT code's too, as the chemical potentials are. The structures, the spins, the orbitals that decide which states count and the relaxation that follows a capture are VASP's. So are r²SCAN's own gap and band edges above, and the energy by which the perfect crystal traps a carrier, which therefore compares only roughly with the energies here.", "The level (+1/−1) takes more than one electron at once (negative U), and there the charge 0 lies 0.24 eV higher.", "At a charge of +1, it has 4 O at 1.72 to 1.85 Å, where B had 3 O at 1.35 to 1.41 Å, and lies 0.5 Å off the site, and one O atom has moved 1.1 Å towards the defect's site. At a charge of −1, it has 3 O at 1.81 to 1.90 Å, where B had 3 O at 1.35 to 1.41 Å, and lies 0.7 Å off the site.", "At a charge of −1 the defect can capture a hole from the valence-band top, which frees 2.94 eV. The energy that the atoms then give to phonons is too sensitive to the small forces that were left on the initial structure, so it isn't given, and nor is what follows from it. Any error in HSE06's gap passes into these energies. This capture is at the level (0/−1), 2.94 eV above the valence-band top and 1.42 eV below the conduction-band bottom. That isn't among the levels above, since the state at a charge of 0 misses being stable by 0.24 eV where it comes nearest. In that state, with one unpaired electron and 39% of the atoms' spin on one Ge, it has 3 O at 1.75 to 1.82 Å, where B had 3 O at 1.35 to 1.41 Å, and lies 0.5 Å off the site. The hole is taken from its band's edge, though by this method it first traps itself in this crystal, by 0.81 eV, which would lower the zero-phonon line by as much.", "O₂ is taken as no richer than at 1000 K and 1 bar, and all else is at 0 K. With the Fermi level less than 1.41 eV above the valence-band top its energy is below zero, so it would form until it had pushed the Fermi level back. The supercell's shape and volume were held, and the strain around this Ge reaches its images, so the formation energies may be too high or too low.", "Only the nearest neighbours are listed, so longer bonds may be left out. HSE06 often makes so wide a gap too narrow, by a few tenths of an eV or, in the widest, by over 2 eV, so levels may lie further from one edge or both than is given, and one just inside the true gap may be missed. The edges' error also passes into the formation energies of charged states, and of those with a shallow or localised carrier."]}, "run_times": {"this_property": ["Our DFT code, r²SCAN single point (18 atoms, 48 k-points): 14 s on 4 vCPUs (Intel Xeon 6975P-C).", "Our DFT code, HSE06 single point with band energies (18 atoms, 30 k-points, bands at 1 k-point): 91 s on 16 vCPUs (Intel Xeon).", "Our DFT code, r²SCAN single point with band energies (18 atoms, 96 k-points, bands at 4 k-points): 32 s on 4 vCPUs (Intel Xeon 6975P-C).", "Our DFT code, r²SCAN DFPT Γ-point phonons, permittivity and Born charges with their ground state (18 atoms, 48 k-points, further k-points of its own for the field's response): 6 s on one H100 GPU.", "pydefect, finite-size charge corrections, 10 runs: 2 to 5 s each on 4 vCPUs (AMD EPYC), summing to 31 s.", "Our DFT code, r²SCAN single point, 4 runs (90 atoms, 1 k-point): from 12 s to 85 s (spin-polarised) on 4 vCPUs (Intel Xeon), summing to 2.9 min.", "Its runs, timed or not, include those on the perfect crystal, and any on an element, but not those behind its hull of competing phases."]}}